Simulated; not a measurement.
{"formula": "KLaMnWO6", "space_group": "P2_1", "property": "magnetic ground state among collinear orders", "method": {"name": "r²SCAN+U (U = 1.7 eV on Mn and 3 eV on W)", "program": "dft", "known_error": "On oxides and halides with a U in our tests, it told rightly whether a magnet has a net moment or is an antiferromagnet in 158 of 184, missed measured ordered moments by 0.3 μB on average, and gave an order to 10 of 11 that really have none. Its competing phases and elements may have used any of our builds. Put on one zero, their energies agreed within 0.13 meV per atom in nine of ten, but about one magnetic run in fifty ended in another state."}, "notes": ["The moments are spins alone, and a site's is that within a sphere whose radius is about 0.4 of its atom's shortest bond.", "A label such as O3 counts that element's sites, in the structure's order.", "The values with spin–orbit coupling rest on a further run, with no atom moved and the spins started along c. All the others leave it out.", "In our tests on oxides of divalent Mn or Ni, the gap in r²SCAN with a U was mostly too narrow, by up to 1.8 eV."], "caution": "Some of these results are doubtful; see the notes after them.", "values": {"magnetic_order": "antiferromagnetic", "kind_of_order_is_decided_in_this_method": true, "net_moment_μB_per_formula_unit": 0.0, "site_moments_μB": {"Mn": [4.18, -4.18], "O3": [0.03, -0.03]}, "with_spin_orbit": {"sizes_of_spin_moments_μB": {"Mn": 4.18}}, "without_it_on_the_same_k_points": {"sizes_of_spin_moments_μB": {"Mn": 4.18}}, "list_of_orders": [{"order": "the ground state's order (spins opposed in all of the Mn–Mn pairs at 5.58 Å, 1/3 at 5.67 Å, none at 5.78 Å and all at 5.81 Å)", "energy_meV_per_magnetic_atom": -4.5}, {"order": "spins opposed in none of the Mn–Mn pairs at 5.58 Å, 2/3 at 5.67 Å, all at 5.78 Å and none at 5.81 Å", "energy_meV_per_magnetic_atom": -4.4}, {"order": "spins opposed in half of the Mn–Mn pairs at 5.58 Å, half at 5.67 Å, half at 5.78 Å and half at 5.81 Å", "energy_meV_per_magnetic_atom": -4.1}, {"order": "spins opposed in none of the Mn–Mn pairs at 5.58 Å, 2/3 at 5.67 Å, none at 5.78 Å and all at 5.81 Å", "energy_meV_per_magnetic_atom": -4.0}, {"order": "parallel spins", "energy_meV_per_magnetic_atom": 0}]}, "structure": {"cell": {"a": 5.666, "b": 5.655, "c": 8.153, "beta": 90.43}, "sites": [["K", "2a", 0.2416, 0, 0], ["La", "2a", 0.2467, 0.9657, 0.4992], ["Mn", "2a", 0.2558, 0.4869, 0.7571], ["W", "2a", 0.2441, 0.4912, 0.2463], ["O", "2a", 0.0095, 0.7794, 0.754], ["O", "2a", 0.043, 0.7581, 0.2438], ["O", "2a", 0.1806, 0.5067, 0.4947], ["O", "2a", 0.2926, 0.4888, 0.024], ["O", "2a", 0.4651, 0.2392, 0.3029], ["O", "2a", 0.4952, 0.2078, 0.6962]], "relaxed_in": "r²SCAN+U (U = 1.7 eV on Mn and 3 eV on W)", "starting_structure": "a calculated one from the Alexandria database"}, "ground_state": {"method": "r²SCAN+U", "program": "dft", "energy_above_hull_meV_per_atom": 0}, "notes_on_the_results": {"notes": ["By their coarse meshes of k-points, the list's energies can be several meV off.", "Spins are opposed in all of the Mn–Mn pairs at 5.58 Å and in 1/3 at 5.67 Å. The spins form alternating (101) layers, 4.6 Å apart.", "This is the lowest state found from ten collinear starts. The list's distances and energies, per Mn, are from rougher runs with fewer k-points, on the structure relaxed from parallel spins. With the full k-points, and relaxed only where that promised a gain, this state lies 4.5 meV per Mn below parallel spins. Relaxing this order promised next to no gain, so its structure is the one to which the parallel start relaxed. In rougher runs, whose k-points may differ, another magnetic order lies only 1.8 meV per Mn above the one that is given, and has a gap in r²SCAN+U that is about 0.4 eV narrower. The list leaves out further states, from −3.6 up."]}}